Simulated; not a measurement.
{"formula": "BiScS2", "space_group": "C2/c", "property": "phonon spectrum", "method": {"name": "harmonic phonons by finite displacements in r²SCAN+rVV10", "program": "Our DFT code for the forces and phonopy 4.13 for the interpolation, with our own scripts for the force constants and sums", "known_error": "In our tests of r²SCAN, 11 of 136 crystals with a measured structure had an imaginary mode, and in 7 crystals whose lowest mode was at 20i to 73i cm⁻¹, VASP's lay within 9 cm⁻¹ of it."}, "notes": ["The force constants are from frozen waves at 6 distinct wavevectors, on a superlattice that is at least 7 Å across.", "The electrons are smeared by 0.15 eV, which weakens any anomaly that comes from the Fermi surface.", "The zone's boundary is listed only where a wave doubles the cell.", "In a metal an imaginary mode can depend on the functional: in our test on a compound without moments, one of about 70i cm⁻¹ in r²SCAN was a real 75 in PBEsol.", "The k-points can move a metal's low modes far: in our tests a denser mesh raised one by half in one metal, and made a large imaginary one real in another.", "The dispersion's lines are in the reciprocal axes of the conventional cell, and run from Γ up to the wave that doubles the primitive cell. A point with * is interpolated, which is least sure for the lowest branches, and can make a real mode imaginary. On a superlattice under 10 Å across, a low mode with * can be off by half or more, as one was in our test of HfVGe.", "A negative frequency is an imaginary one.", "Wavevectors q are in the reciprocal axes of the conventional cell.", "The vibrations are calculated without spin–orbit coupling, which can shift them with such heavy atoms."], "caution": "Some of these results are doubtful; see the notes after them.", "structure": {"cell": {"a": 16.908, "b": 3.656, "c": 6.368, "beta": 97.27}, "sites": [["Bi", "4e", 0, 0.1845, 0.25], ["Sc", "4c", 0.25, 0.25, 0], ["S", "8f", 0.1648, 0.247, 0.304]], "relaxed_in": "r²SCAN+rVV10", "starting_structure": "a calculated one from the Alexandria database"}, "values": {"has_imaginary_modes": true, "most_imaginary_frequency_cm-1": -46, "most_imaginary_at": "q = (1/2, 1/2, 1/2)", "highest_frequency_cm-1": 385, "optical_frequencies_at_gamma_cm-1": [40, 41, 41, 48, 76, 108, 117, 124, 210, 210, 221, 238, 245, 249, 252, 256, 283, 294, 329, 348, 363], "frequencies_at_zone_boundary_cm-1": {"q = (1/2, 1/2, 1/2)": [-46, -45, 43, 46, 59, 76, 115, 118, 125, 126, 219, 221, 235, 240, 246, 256, 258, 278, 281, 284, 294, 312, 314, 363], "q = (1/2, 1/2, 0)": [-33, 32, 39, 45, 58, 66, 112, 115, 164, 164, 211, 211, 233, 238, 254, 256, 270, 275, 287, 288, 296, 300, 337, 338], "q = (1, 0, 0)": [20, 22, 25, 25, 36, 49, 58, 89, 115, 125, 159, 211, 212, 219, 236, 250, 250, 258, 278, 284, 311, 314, 339, 385], "q = (0, 0, 1/2)": [30, 30, 43, 43, 59, 59, 90, 90, 125, 125, 163, 163, 214, 214, 242, 242, 255, 255, 281, 281, 324, 324, 353, 353], "q = (1, 0, 1/2)": [30, 30, 58, 58, 62, 62, 89, 89, 134, 134, 166, 166, 215, 215, 251, 251, 259, 259, 296, 296, 318, 318, 342, 342]}, "dispersion_cm-1": {"(ζ, 0, 0)": {"ζ = 0": [0, 0, 0, 40, 41, 41, 48, 76, 108, 117, 124, 210, 210, 221, 238, 245, 249, 252, 256, 283, 294, 329, 348, 363], "ζ = 1/4*": [5, 5, 35, 39, 39, 41, 49, 74, 117, 120, 124, 210, 210, 221, 236, 248, 250, 255, 257, 283, 294, 324, 359, 359], "ζ = 1/2*": [11, 11, 35, 35, 39, 48, 64, 67, 116, 124, 141, 211, 211, 220, 235, 249, 250, 257, 265, 284, 294, 325, 347, 374], "ζ = 3/4*": [16, 17, 29, 30, 37, 49, 61, 83, 116, 125, 155, 211, 212, 219, 236, 250, 250, 258, 275, 284, 299, 331, 334, 383], "ζ = 1": [20, 22, 25, 25, 36, 49, 58, 89, 115, 125, 159, 211, 212, 219, 236, 250, 250, 258, 278, 284, 311, 314, 339, 385]}, "(0, ζ, 0)": {"ζ = 0": [0, 0, 0, 40, 41, 41, 48, 76, 108, 117, 124, 210, 210, 221, 238, 245, 249, 252, 256, 283, 294, 329, 348, 363], "ζ = 1/4*": [-17, 26, 32, 44, 44, 65, 88, 105, 121, 154, 191, 203, 219, 220, 238, 251, 267, 269, 275, 286, 292, 305, 344, 348], "ζ = 1/2*": [-33, 32, 39, 45, 58, 67, 113, 114, 158, 169, 208, 214, 234, 240, 247, 260, 272, 276, 281, 291, 294, 306, 324, 347], "ζ = 3/4*": [-15, 29, 41, 45, 61, 73, 80, 107, 134, 158, 199, 202, 223, 233, 235, 257, 269, 274, 275, 288, 303, 315, 329, 355], "ζ = 1": [20, 22, 25, 25, 36, 49, 58, 89, 115, 125, 159, 211, 212, 219, 236, 250, 250, 258, 278, 284, 311, 314, 339, 385]}, "(0, 0, ζ)": {"ζ = 0": [0, 0, 0, 40, 41, 41, 48, 76, 108, 117, 124, 210, 210, 221, 238, 245, 249, 252, 256, 283, 294, 329, 348, 363], "ζ = 1/8*": [10, 13, 26, 43, 47, 48, 59, 72, 110, 121, 122, 210, 212, 221, 232, 242, 251, 253, 263, 281, 302, 326, 347, 364], "ζ = 1/4*": [20, 20, 36, 49, 51, 58, 63, 96, 113, 115, 126, 210, 213, 217, 223, 243, 252, 255, 277, 284, 313, 317, 345, 366], "ζ = 3/8*": [25, 31, 35, 53, 55, 58, 74, 104, 119, 128, 132, 188, 213, 216, 232, 246, 253, 255, 275, 293, 319, 320, 344, 363], "ζ = 1/2": [30, 30, 43, 43, 59, 59, 90, 90, 125, 125, 163, 163, 214, 214, 242, 242, 255, 255, 281, 281, 324, 324, 353, 353]}}, "density_of_states": {"bin_width_cm-1": 20, "percent_of_modes": [2, 4, 11, 5, 1, 6, 6, 2, 2, 2, 7, 8, 7, 10, 9, 4, 4, 5, 1, 0], "percent_imaginary": 4.1}, "mean_frequency_cm-1": null, "zero_point_energy_meV_per_atom": null, "vibrational_entropy_J_per_K_mol_atoms": null, "isochoric_heat_capacity_J_per_K_mol_atoms": null}, "ground_state": {"method": "r²SCAN+rVV10", "program": "our DFT code", "energy_above_hull_meV_per_atom": 42, "magnetic_order": "none"}, "notes_on_the_results": {"notes": ["The imaginary modes weren't calculated again with more k-points, although too few can make one where the bands are steep.", "There are imaginary modes at 2 of the 6 wavevectors that were calculated. The lowest calculated mode is 46i cm⁻¹ at q = (1/2, 1/2, 1/2). It has 99% of its kinetic energy on Bi. Bi moves furthest. So the crystal, as calculated, would distort at 0 K, unless zero-point motion prevents it. Heat can make such a structure stable, which harmonic phonons can't show.", "The sums over the modes don't count as values, since they need every mode to be real. With every imaginary mode, which is 4.1% of all, taken as a real one of the same size, the sums over the zone give a mean frequency of 186 cm⁻¹, a zero-point energy of 34.6 meV per atom, and at 298 K an entropy of 35.3 and a heat capacity of 22.9 J/(K·mol of atoms)."]}, "run_times": {"this_property": ["Our DFT code, r²SCAN+rVV10 single point, 65 runs: from 24 s (8 atoms, 512 k-points) to 98 s (16 atoms, 256 k-points) on 16 vCPUs (AMD EPYC), summing to 54 min.", "phonopy, phonon spectrum and thermal properties from given force constants (8 atoms): 1 s on 4 vCPUs (Intel Xeon).", "phonopy, phonon density of states from given force constants (8 atoms): 1 s on 4 vCPUs (Intel Xeon).", "phonopy, phonon dispersion from given force constants (8 atoms): 2 s on 4 vCPUs (Intel Xeon).", "Together these used 14 vCPU-hours."]}}